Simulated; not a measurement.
{"formula": "CePt2B", "space_group": "P6_222", "property": "electron–phonon coupling and superconductivity", "method": {"name": "An attempt at harmonic phonons and their coupling to the electrons by linear response in r²SCAN, without spin–orbit coupling, and then at the isotropic Eliashberg equations, with an assumed μ* of 0.13, the conventional value (arXiv:cond-mat/9604124), which we take at the phonons' root mean square energy", "program": "dft", "known_error": "In our tests on 39 superconductors it gave 0.3 to 5.5 times the measured transition temperature, and typically 1.3 times, on 20 its λ was typically 1.5 times the value inferred from experiment, and a few metals that hardly superconduct, or don't, got transitions of up to 12 K, but no crystal in those tests has f electrons among its bands."}, "notes": ["The remaining notes are on the crystal's structure and ground state.", "r²SCAN leaves the 4f electron of trivalent Ce at the Fermi level, which can make an insulator a metal. A partly filled 4f shell has several states in r²SCAN, and a calculation can end in one that is up to 0.1 eV per atom above the lowest.", "r²SCAN can give a metal moments that are too large, or that the real one lacks, and can choose the wrong order."], "caution": "Some of these results are doubtful; see the notes after them.", "values": {"electron_phonon_coupling_lambda": null, "superconducting_temperature_K": null}, "structure": {"cell": {"a": 5.481, "c": 7.972}, "sites": [["Ce", "3c", 0.5, 0, 0], ["Pt", "6i", 0.1533, 0.3066, 0], ["B", "3d", 0.5, 0, 0.5]], "relaxed_in": "r²SCAN", "starting_structure": "a measured one from the Crystallography Open Database"}, "ground_state": {"method": "r²SCAN", "program": "dft", "energy_above_hull_meV_per_atom": 0, "magnetic_order": "ferromagnetic", "kind_of_order_is_decided_in_this_method": false}, "notes_on_the_results": {"notes": ["No value is given. The ground state has moments, which a run in PBEsol didn't keep, and this calculation is of the crystal without them.", "The run for the linear response has 4.9 times as many states at the Fermi level as the ground state's, so its coupling could be that of another state. Relaxed again, its volume is 1.6% smaller. The run's numbers follow all the same. They may be far off.", "The DFT code relaxed the crystal again in r²SCAN, where its volume is 1.6% smaller. Linear response gave its harmonic phonons and their coupling to the electrons, on a mesh that stands for a supercell 16 Å wide. The electrons' smearing of 0.4 eV, with which the phonons were calculated, can hide a weak charge-density wave. For the sums over the Fermi surface, the phonons and their coupling were interpolated onto a much denser mesh.", "Coupling: λ = 0.37, with 1.75 states per eV per atom at r²SCAN's Fermi level. The phonons that couple have a logarithmic mean of 10.2 meV and a root mean square of 19.6 meV, so λ⟨ω²⟩ = 141 meV². That product goes inversely as the mass of the atoms that move, so it weighs light atoms most, and compares the strength of scattering only between crystals of like masses. The highest phonon is 81.3 meV.", "Phonons under 11.1 meV give half of λ. By wavevector, the 44% of the zone that couples most strongly gives half. The three lowest of the 36 branches give 22%. By the atoms that move, Ce gives 0.11, Pt gives 0.23 and B gives 0.03.", "Transition: the isotropic Eliashberg equations give none down to 0.1 K with an assumed repulsion of μ* = 0.13, and 0.24 K with 0.10. The anisotropic equations, which let the gap vary over the Fermi surface as it can in a clean crystal, and follow the density of states away from the Fermi level, give 0.22 K.", "The coupling makes the electrons 1 + λ = 1.37 times as heavy, and with that their heat capacity over the temperature is γ = 22.58 mJ/(mol K²) per formula unit. The bands alone give a plasma energy of E = 2.1 eV and a Fermi speed of v = 0.13 × 10⁶ m/s, in the mean over directions. With no isotropic transition, no gap, penetration depth or coherence length is given.", "With an eighth of the points on the mesh for the Fermi surface, λ comes out 3% higher. The full mesh's density of states is within 3% of the converged one. The phonons' own mesh wasn't refined. At q = (0.5, 0, 0) and q = (0.5, 0, 0.5) in the reciprocal axes of the cell that is given, where a distortion would double the primitive cell, the phonons are merely interpolated, so an instability there could be missed.", "r²SCAN treats the f electrons of Ce as ordinary band electrons, which is wrong where they are nearly localised. Their repulsion, which is left out, makes them heavier, and can break pairs or bind them without phonons, so the real heat capacity and transition may be quite different. Spin–orbit coupling is left out, which may matter with Ce and Pt.", "The remaining notes are on the crystal's structure and ground state.", "The magnetic order is undecided, since the lowest states are too close to rank with confidence.", "The magnetic order is in doubt, since the runs that ranked the orders may have filled the orbitals differently.", "Spin–orbit coupling takes the ground state's density of states at the Fermi level from 0.36 to 0.04 per eV per atom."]}, "run_times": {"this_property": ["r²SCAN single point, 2 runs (12 atoms): 9 s (75 k-points) and 35 s (567 k-points) on 4 vCPUs (Intel Xeon).", "r²SCAN relaxation (12 atoms, 245 k-points, 7 steps): 8 s on 16 vCPUs (AMD EPYC).", "r²SCAN DFPT electron–phonon coupling with its ground state, Boltzmann resistivity and Eliashberg equations (12 atoms, 144 k-points, 18-point q-mesh, 3,888-point fine k- and q-mesh): 93 min on 60 vCPUs (Intel Xeon).", "Together these used 93 vCPU-hours."]}}